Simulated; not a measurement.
{"formula": "BaCu2SnS4", "space_group": "P3_121", "property": "point defect", "of": {"defect": "Fe on Sn's site"}, "method": {"name": "DD-RSH-CAM supercell at one k-point, with the atoms held where r²SCAN left them after a search in PBEsol, and corrected for its size", "program": "VASP 6.6.1, with our DFT code for the band gap and the permittivities, and pydefect 0.10.1 for the correction", "known_error": "Only four levels of V to Ni in semiconductors were checked, which were 0.5 eV from measured ones on average and up to 1.2."}, "notes": ["Charges from +2 to −4 were calculated, in a supercell of 72 atoms whose images lie 11.1 Å apart. There, at one mean-value k-point, away from Γ, VASP relaxed 37 defect structures with PBEsol, and then, with r²SCAN, the best at each charge that the defect held. A relaxation stops, often at its first step in the second functional, once it is predicted to gain under 4 meV more in the first or 8 meV in the second, and that gain is counted. One that runs out of steps may have up to 50 meV left. The size correction (after Kumagai and Oba) uses a static permittivity of 11.2 to 11.8 by axis.", "Only the nearest neighbours are listed, so longer bonds may be left out.", "The remaining notes are on the crystal's structure and ground state.", "r²SCAN puts Cu's and Ag's filled d levels too high, so such a compound's gap is typically 0.6 to 1.1 eV too narrow, and can close."], "caution": "Some of these results are doubtful; see the notes after them.", "structure": {"cell": {"a": 6.389, "c": 15.718}, "sites": [["Ba", "3a", 0.4261, 0, "1/3"], ["Cu", "6c", 0.0635, 0.4321, 0.4214], ["Sn", "3b", 0.2945, 0, "5/6"], ["S", "6c", 0.0601, 0.5582, 0.0469], ["S", "6c", 0.1124, 0.7653, 0.502]], "relaxed_in": "r²SCAN", "starting_structure": "a calculated one from the Materials Project"}, "values": {"host_band_gap_eV": 2.21, "stable_charges": null, "transition_levels": [{"charges": "+2/-1", "above_valence_band_eV": null, "below_conduction_band_eV": null}, {"charges": "-1/-2", "above_valence_band_eV": null, "below_conduction_band_eV": null}]}, "ground_state": {"method": "r²SCAN", "program": "our DFT code", "energy_above_hull_meV_per_atom": 0, "magnetic_order": "none"}, "notes_on_the_results": {"notes": ["VASP then ran DD-RSH-CAM on eight of the defect's structures and on the perfect cell, with the atoms held. Those are the states that were stable in r²SCAN or might become so, with any other spin that lay lowest in PBEsol but that neither of the two could hold, and the hybrid hasn't tested any other charge. The valence-band top is the perfect cell's highest level, moved by r²SCAN's step from its k-point to the true top, and the gap of 2.2 eV is DD-RSH-CAM's by our DFT code. These values leave out spin–orbit coupling, which narrows the ground state's gap by 0.02 eV. DD-RSH-CAM's share of exact exchange falls from 100% at short range to 13% at long range, which is the inverse of the crystal's electronic permittivity, and is half way between at 0.4 Å. In our tests DD-RSH-CAM gives Cu₂O its measured gap, but makes those of CuCl, CuBr and CuI 0.5 to 0.8 eV too wide.", "As the Fermi level rises through the gap, the defect's charge seems to go from +2 to −1, then −2. (+2/−1) isn't settled, and came out 0.63 eV above the valence-band top and 1.58 eV below the conduction-band bottom. It takes more than one electron at once (negative U), and there the charge +1 lies 0.40 eV higher and 0 lies 0.26 eV higher. (−1/−2) isn't settled, and came out 2.05 eV above the valence-band top and 0.16 eV below the conduction-band bottom.", "Counting from the valence-band top, the study from r²SCAN's energies, in HSE06's gap of 1.6 eV, has (0/−1) at 0.79 eV. That puts (0/−1) 0.82 eV below HSE06's conduction-band bottom. Not all of that study's levels are settled.", "At a charge of −2, with four unpaired electrons and 97% of the atoms' spin on one Fe, it has 4 S at 2.34 Å, where Sn had 4 S at 2.43 Å. At a charge of −1, with five unpaired electrons and 90% of the atoms' spin on one Fe, it has 4 S at 2.31 Å, where Sn had 4 S at 2.43 Å. At a charge of +2, with two unpaired electrons and 57% of the atoms' spin on one Fe, it has 4 S at 2.20 Å, where Sn had 4 S at 2.43 Å.", "At a charge of +2, DD-RSH-CAM leaves a force of 2.3 eV/Å, net of any in the perfect cell, on an atom, so that state might gain up to some tenths of an eV by relaxing.", "At a charge of −4 at least one starting structure didn't settle, or rearranged the whole cell, and is left out. Where Fe has a partly filled d or f shell, its levels are less sure, since its structures and spins come from semilocal functionals, and a hybrid too can misplace such a shell. At a charge of +2 the host's own atoms have taken moments in the hybrid, which the runs without spin lack. That can make it far too stable, so these levels and energies can't be trusted. That near the conduction-band bottom, and at so high a charge, (−1/−2) may not lie in the gap at all, given the error of the correction for the cell's size."]}, "run_times": {"this_property": ["Our DFT code, r²SCAN DFPT permittivity and Born charges with their ground state (24 atoms, 72 k-points, further k-points of its own for the field's response): 3.2 min on 16 vCPUs (AMD EPYC).", "Our DFT code, RPA@r²SCAN dielectric matrix at one q-point with its ground state (24 atoms, 4 k-points, 2,318 empty bands, 100 eV screening cutoff): 2.2 min on 16 vCPUs (AMD EPYC).", "Our DFT code, DD-RSH-CAM single point (24 atoms, 36 k-points): 4.9 min on 16 vCPUs (AMD EPYC).", "Our DFT code, DD-RSH-CAM's screened stand-in single point with band energies (24 atoms, 36 k-points, bands at 1 k-point): 5.8 min on 16 vCPUs (AMD EPYC).", "Our DFT code, HSE06 single point with band energies (24 atoms, 36 k-points, bands at 1 k-point): 5.0 min on 16 vCPUs (AMD EPYC).", "Our DFT code, r²SCAN single point with band energies (24 atoms, 50 k-points, bands at 4 k-points): 34 s on 4 vCPUs (AMD EPYC).", "Our DFT code, r²SCAN DFPT Γ-point phonons, permittivity and Born charges with their ground state (24 atoms, 72 k-points, further k-points of its own for the field's response): 6.9 min on 16 vCPUs (Intel Xeon 6975P-C).", "pydefect, finite-size charge corrections, 47 runs: 2 to 3 s each on 4 vCPUs, summing to 1.8 min.", "Its runs, timed or not, include those on the perfect crystal, and the semilocal search for the defect's structures."]}}